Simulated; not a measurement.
{"formula": "NbNi2Ir", "space_group": "Pmmn", "property": "Mössbauer parameters", "of": {"nucleus": "193Ir"}, "method": {"name": "r²SCAN", "program": "dft", "known_error": "These runs use's own PAW data, which differ from the ground state's."}, "notes": ["Spin–orbit coupling is left out, which can move the gradients at and beside Ir. In our tests it moved some heavy elements' by next to nothing, and Bi's in Bi₂Se₃ by over half."], "caution": "The crystal's structure or ground state is in some doubt; see the notes after the results.", "structure": {"origin_choice": 2, "cell": {"a": 4.266, "b": 5.309, "c": 4.618}, "sites": [["Nb", "2a", 0.25, 0.25, 0.1593], ["Ni", "4e", 0.25, 0.0013, 0.6571], ["Ir", "2b", 0.25, 0.75, 0.1851]], "relaxed_in": "r²SCAN", "starting_structure": "a calculated one from the Alexandria database"}, "values": {"sites": {"Ir": {"isomer_shift_mm_per_s": 1.32, "quadrupole_splitting_mm_per_s": 2.57, "Vzz_1e21_V_per_m2": 16.4, "asymmetry": 0.28, "Vzz_axis": "along b (towards a neighbouring Nb)"}}}, "ground_state": {"method": "r²SCAN", "program": "dft", "energy_above_hull_meV_per_atom": 28, "magnetic_order": "none"}, "notes_on_the_results": {"notes": ["The parameters are for atoms at rest. Velocities are for the γ ray of 73 keV. The splitting has the sign of eQVzz, for the ground level's tabulated quadrupole moment Q of +751 mb (Stone, IAEA, INDC(NDS)-0833, 2021).", "By Löwdin's projections in the DFT code, Ir's d orbitals hold 8.02 electrons, and dxy + dx²−y² − (dxz + dyz)/2 − dz² is +0.03, with z along the axis of Vzz. These counts move charge from anions to cations, so they compare only between sites with like neighbours, and to about 0.03 electron. A positive imbalance makes Vzz more positive, but uneven p orbitals, which aren't counted, often outweigh it.", "The isomer shift is against Ir metal, from the density at the nucleus by a straight line that is fitted to the measured shifts of 7 sites. So few sites make the known error itself unsure, and five of them are complex ions, which we calculated in salts of our own choice.", "The remaining notes are on the crystal's structure and ground state.", "The crystal lies 28 meV per atom above another structure of this formula, one from OQMD in space group Cmcm."]}, "run_times": {"this_property": ["r²SCAN single point with electric field gradients (8 atoms, 3,696 k-points): 57 s on 4 vCPUs (Intel Xeon).", "r²SCAN single point with electric field gradients on a coarser k-mesh as a check (8 atoms, 1,760 k-points): 88 s on 4 vCPUs (Intel Xeon).", "r²SCAN single point (8 atoms, 864 k-points): 33 s on 4 vCPUs (AMD EPYC).", "Together these used 12 vCPU-minutes."]}}